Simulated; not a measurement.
{"formula": "Tl4CdI6", "space_group": "P4/mnc", "property": "relaxed structure and ground state", "method": {"name": "r²SCANh", "program": "dft", "in_general": "The crystal is relaxed with density functional theory in a plane-wave PAW code, using r²SCANh, a hybrid of r²SCAN with a tenth of exact exchange, with spin. DFT starts from a learned potential's guess (PET-MAD or PET-OMat) where that lies near the starting structure, and from the starting structure too where the guess goes far. A few collinear magnetic orders are tried wherever a moment survives, and the relaxation keeps the starting symmetry unless such an order lowers it. All this is at 0 K, for perfectly ordered crystals, without zero-point energy, spin–orbit coupling, a Hubbard U or long-range dispersion forces. Here r²SCAN relaxes each crystal first and searches its magnetic orders. r²SCANh then relaxes it again on a coarser k-mesh, and its energy is corrected to the usual mesh by the change that r²SCAN shows between the two. That leaves an error of about 2 meV per atom in an insulator, and up to 20 in a metal. Where both functionals give a crystal no moments and a gap of over 0.15 eV, and r²SCAN shows that the coarser mesh displaces its structure, that is corrected in the same way.", "caveats": ["Spin–orbit coupling, which is left out, may narrow this gap. In our tests on 202 insulators with thallium, pooled over methods from PBE and r²SCAN to hybrids and G₀W₀, it took 0.15 eV off the gap in the median, and up to 1.0."]}, "values": {"volume_Å3_per_atom": 38.65, "density_g_per_cm3": 6.61, "formation_energy_eV_per_atom": -0.788, "band_gap_eV": 2.98, "least_direct_gap_eV": 2.98, "magnetic_order": "none"}, "structure": {"cell": {"a": 9.298, "c": 9.836}, "sites": [["Tl", "8g", 0.1518, 0.6518, 0.25], ["Cd", "2a", 0, 0, 0], ["I", "4e", 0, 0, 0.2905], ["I", "8h", 0.136, 0.3084, 0]], "relaxed_in": "r²SCANh", "starting_structure": "a measured one from the Crystallography Open Database", "before_relaxation": {"space_group": "P4/mnc", "cell": {"a": 9.229, "c": 9.605}, "sites": [["Tl", "8g", 0.1466, 0.6466, 0.25], ["Cd", "2a", 0, 0, 0], ["I", "4e", 0, 0, 0.289], ["I", "8h", 0.1411, 0.3157, 0]]}}, "measured": ["Measured at an unlisted temperature: a = 9.229 Å and c = 9.605 Å (Wang et al., Crystal Growth & Design, 2014; COD 4510234). The relaxed volume is 3.9% larger. In the measured cell, the relaxed fractional coordinates put every atom within 0.09 Å of its measured place."], "notes_on_the_results": {"notes": ["Relaxed Tl₄CdI₆: space group P4/mnc, 22 atoms in the primitive cell, 38.65 Å³ per atom, 6.61 g/cm³", "Neighbours: Tl has 8 I at 3.47 to 4.03 Å and 1 Tl at 3.99 Å. Cd has 6 I (2 at 2.86 and 4 at 3.13 Å) [CdI₆ octahedron]. I1 has 1 Cd at 2.86 Å and 4 Tl at 3.55 Å. I2 has 1 Cd at 3.13 Å and 6 Tl (2 at 3.47, 2 at 3.65 and 2 at 4.03 Å).", "Formation energy: −0.788 eV per atom, from hcp Tl (space group P6_3/mmc), hcp Cd (space group P6_3/mmc) and solid I₂ (space group Cmce).", "Magnetism: no moments.", "r²SCAN had relaxed the crystal to 38.57 Å³ per atom.", "Band gap (r²SCANh): 2.98 eV, direct, at Γ. Spin–orbit coupling, which is left out, may narrow this gap. In our tests on 202 insulators with thallium, pooled over methods from PBE and r²SCAN to hybrids and G₀W₀, it took 0.15 eV off the gap in the median, and up to 1.0. On this structure r²SCAN's gap is 2.51 eV, and direct."]}, "run_times": {"this_calculation": ["r²SCAN single point, 3 runs (22 atoms): from 18 s (8 k-points) to 75 s (3×3×3 k-mesh, spin-polarised) on 4 vCPUs, summing to 2.1 min.", "r²SCAN relaxation, 2 runs (22 atoms): 13 s (3×3×3 k-mesh, 6 steps) and 18 s (54 k-points, 2 steps) on 16 vCPUs (AMD EPYC).", "r²SCANh relaxation (22 atoms, 8 k-points, 4 steps): 2.2 min on 32 vCPUs (Intel Xeon).", "r²SCAN single point with band energies (22 atoms, 3×3×3 k-mesh, bands at 52 k-points): 18 s on 16 vCPUs (AMD EPYC).", "r²SCAN single point with band energies (22 atoms, 3×3×3 k-mesh, bands at 5 k-points): 18 s on 4 vCPUs (AMD EPYC).", "r²SCANh single point (22 atoms, 3×3×3 k-mesh): 40 s on 32 vCPUs (AMD EPYC).", "Together these used 1.9 vCPU-hours."]}}